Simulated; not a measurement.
{"formula": "La2CrO6", "space_group": "C2/c", "property": "Bader charges", "method": {"name": "r²SCAN, with Bader's analysis of the density", "program": "our DFT code", "known_error": "In our tests on over 100 crystals, our DFT code's and VASP's mean charges of an element differed by 0.01 e in the median, and by about 0.3 e at most, in perchlorates, where our DFT code's match a calculation with all the electrons."}, "notes": ["Sites are numbered by element in the order of the structure's list, and are given only where an element's atoms differ by 0.05 e or more.", "A Bader charge is not an oxidation state: in a salt it's usually smaller, and in an alloy it also counts how the atoms share the space.", "Our own script averages the atoms' charges, and gives any maximum of the density on a bond between two like atoms of a non-metal or metalloid to those atoms.", "The remaining notes are on the crystal's structure and ground state.", "The gap in r²SCAN is typically 20 to 30% too narrow, by our tests."], "structure": {"cell": {"a": 14.443, "b": 4.403, "c": 8.448, "beta": 107.28}, "sites": [["La", "8f", 0.1697, 0.0076, 0.0847], ["Cr", "4e", 0, 0.4579, 0.25], ["O", "8f", 0.0013, 0.2366, 0.4074], ["O", "8f", 0.0977, 0.3332, 0.7975], ["O", "8f", 0.2437, 0.4791, 0.622]], "relaxed_in": "r²SCAN", "starting_structure": "a measured one from the Crystallography Open Database"}, "values": {"mean_charges_e": {"La": 2.19, "Cr": 2.18, "O": -1.09}, "charges_of_unlike_sites_e": {"O1": -0.98, "O2": -0.96, "O3": -1.34}, "mean_basin_volumes_Å3": {"La": 18.5, "Cr": 6.9, "O": 14.1}}, "ground_state": {"method": "r²SCAN", "program": "our DFT code", "energy_above_hull_meV_per_atom": 0, "magnetic_order": "none"}, "run_times": {"this_property": ["Our DFT code, r²SCAN single point with Bader charges (18 atoms, 144 k-points): 7 s on 16 vCPUs (AMD EPYC)."]}}